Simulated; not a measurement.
{"formula": "Mg8AgSn2", "space_group": "C2/m", "property": "Mössbauer parameters", "of": {"nucleus": "119Sn"}, "method": {"name": "r²SCAN", "program": "dft", "known_error": "In our tests its isomer shifts missed 27 measured ones by 0.12 mm/s on average, and its splittings were typically a quarter off, and too large for tin(II)."}, "notes": ["The parameters are for atoms at rest. Velocities are for the γ ray of 23.87 keV. The splitting has the sign of eQVzz, for the excited level's tabulated quadrupole moment Q of −132 mb (Stone, IAEA, INDC(NDS)-0833, 2021).", "The isomer shift is against CaSnO₃ or SnO₂, from the density at the nucleus by a straight line that is fitted to the measured shifts of 27 sites. How well it ranks similar crystals hasn't been tested.", "Spin–orbit coupling is left out, which can move the gradients at and beside Sn. In our tests it moved some heavy elements' by next to nothing, and Bi's in Bi₂Se₃ by over half."], "values": {"sites": {"Sn": {"isomer_shift_mm_per_s": 1.99, "quadrupole_splitting_mm_per_s": -0.2, "Vzz_1e21_V_per_m2": 2.28, "asymmetry": 0.47, "Vzz_axis": "at 13° to its shortest bond (to Mg)"}}}, "structure": {"cell": {"a": 16.163, "b": 4.728, "c": 6.971, "beta": 113.05}, "sites": [["Mg", "4i", 0.0903, 0, 0.4298], ["Mg", "4i", 0.1579, 0, 0.9291], ["Mg", "4i", 0.3182, 0, 0.7463], ["Mg", "4i", 0.4768, 0, 0.2007], ["Ag", "2a", 0, 0, 0], ["Sn", "4i", 0.3191, 0, 0.323]], "relaxed_in": "r²SCAN", "starting_structure": "a calculated one from the Alexandria database"}, "ground_state": {"method": "r²SCAN", "program": "dft", "energy_above_hull_meV_per_atom": 93, "magnetic_order": "none"}, "notes_on_the_results": {"notes": ["At Sn, a coarser mesh of k-points changes the quadrupole splitting by 0.02 mm/s.", "By Löwdin's projections, Sn's valence shell holds 1.78 s and 4.44 p electrons, of which the p orbital along the axis of Vzz holds 1.47 electrons, and the two across it 1.49 each on average. These counts move charge from anions to cations, so they compare only between sites with like neighbours, and to about 0.03 electron. In our tests an imbalance of under 0.2 electron followed the gradient poorly. In a few test crystals an s electron was worth about +3.6 mm/s of shift, and a p electron −0.4."]}, "run_times": {"this_property": ["r²SCAN single point with electric field gradients, 2 runs (11 atoms): 13 s (384 k-points) and 21 s (972 k-points) on 16 vCPUs (AMD EPYC).", "r²SCAN single point (11 atoms, 384 k-points): 16 s on 16 vCPUs (AMD EPYC).", "Together these used 13 vCPU-minutes."]}}